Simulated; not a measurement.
{"formula": "As2O3", "space_group": "P2_1/c", "property": "relaxed structure and ground state", "method": {"name": "PBE0", "program": "dft", "in_general": "The crystal is relaxed with density functional theory in a plane-wave PAW code, using PBE0, a hybrid functional with a quarter of exact exchange, with spin. DFT starts from a learned potential's guess (PET-MAD or PET-OMat) where that lies near the starting structure, and from the starting structure too where the guess goes far. A few collinear magnetic orders are tried wherever a moment survives, and the relaxation keeps the starting symmetry unless such an order lowers it. All this is at 0 K, for perfectly ordered crystals, without zero-point energy, spin–orbit coupling, a Hubbard U or long-range dispersion forces. Here r²SCAN relaxes each crystal first and searches its magnetic orders. PBE0 then relaxes it again on a coarser k-mesh, and its energy is corrected to the usual mesh by the change that r²SCAN shows between the two. In HSE06, where we tested it, that leaves an error of about 2 meV per atom in an insulator, and up to 20 in a metal. Where both functionals give a crystal no moments and a gap of over 0.15 eV, and r²SCAN shows that the coarser mesh displaces its structure, that is corrected in the same way."}, "values": {"volume_Å3_per_atom": 18.2, "density_g_per_cm3": 3.61, "formation_energy_eV_per_atom": -1.207, "band_gap_eV": 6.12, "least_direct_gap_eV": 6.34, "magnetic_order": "none"}, "structure": {"cell": {"a": 4.619, "b": 14.177, "c": 6.999, "beta": 127.42}, "sites": [["As", "4e", 0.1507, 0.1596, 0.1359], ["As", "4e", 0.2977, 0.1136, 0.7522], ["O", "4e", -0.022, 0.6184, 0.649], ["O", "4e", 0.1537, 0.2178, 0.5768], ["O", "4e", 0.3063, 0.6522, 0.4619]], "relaxed_in": "PBE0", "starting_structure": "a measured one from the Crystallography Open Database", "before_relaxation": {"space_group": "P2_1/c", "cell": {"a": 4.53, "b": 12.99, "c": 6.698, "beta": 128.56}, "sites": [["As", "4e", 0.1459, 0.1496, 0.1416], ["As", "4e", 0.2846, 0.1017, 0.7423], ["O", "4e", 0.01, 0.6025, 0.6613], ["O", "4e", 0.1271, 0.219, 0.5647], ["O", "4e", 0.3156, 0.6381, 0.4608]]}}, "measured": ["Measured at an unlisted temperature: a = 4.530 Å, b = 12.990 Å, c = 6.698 Å and β = 128.56° (Pertlik, Monatshefte für Chemie - Chemical Monthly, 1978; COD 9009693). The relaxed volume is 18.1% larger. In the measured cell, the relaxed fractional coordinates put every atom within 0.24 Å of its measured place."], "notes_on_the_results": {"notes": ["Relaxed As₂O₃: space group P2_1/c, 20 atoms in the primitive cell, 18.20 Å³ per atom, 3.61 g/cm³", "Neighbours: As1 has 3 O (1 at 1.78, 1 at 1.79 and 1 at 1.80 Å) [AsO₃ trigonal pyramid]. As2 has 3 O (1 at 1.77, 1 at 1.78 and 1 at 1.79 Å) [AsO₃ trigonal pyramid]. O1 has 2 As at 1.78 and 1.80 Å (128° apart). O2 has 2 As at 1.77 and 1.79 Å (135° apart). O3 has 2 As at 1.78 and 1.79 Å (128° apart).", "The strongest bonds, judged by their lengths, form layers, and the shortest contact between those is O–O at 3.97 Å.", "Formation energy: −1.207 eV per atom, from grey As (space group R-3m) and O₂ molecules.", "Magnetism: no moments.", "r²SCAN had relaxed the crystal to 16.30 Å³ per atom.", "Band gap (PBE0): 6.12 eV, indirect, from a point near k = (0.02, 0.07, 0.1) to a point near k = (0.32, 0, −0.61). The least direct gap is 6.34 eV, at a point near k = (0.21, 0, −0.49). On this structure r²SCAN's gap is 4.57 eV, and its least direct gap is 4.75 eV. Here k is in the reciprocal axes of the conventional cell."]}, "run_times": {"this_calculation": ["r²SCAN single point, 2 runs (20 atoms): 7 s (12 k-points) and 48 s (30 k-points, spin-polarised) on 4 vCPUs (AMD EPYC).", "r²SCAN single point (20 atoms, 112 k-points): 6 s on 16 vCPUs (AMD EPYC).", "r²SCAN relaxation, 2 runs (20 atoms): 13 s (112 k-points, 2 steps) and 46 s (30 k-points, 9 steps) on 16 vCPUs (AMD EPYC).", "PBE0 relaxation, 2 runs (20 atoms, 12 k-points): 2.2 min (2 steps) and 10 min (13 steps) on 16 vCPUs.", "r²SCAN single point with band energies, 3 runs (20 atoms, 24 k-points): from 7 s (bands at 35 k-points) to 17 s (bands at 25 k-points) on 16 vCPUs (AMD EPYC), summing to 33 s.", "PBE0 single point with band energies (20 atoms, 16 k-points, bands at 3 k-points): 65 s on 16 vCPUs (AMD EPYC).", "Together these used 4.1 vCPU-hours."]}}